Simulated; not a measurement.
{"formula": "Ba5Re3O15Cl", "space_group": "P6_3cm", "property": "point defect", "of": {"defect": "interstitial Cl"}, "method": {"name": "HSE06 supercell at one k-point, with the atoms held where r²SCAN left them after a search in PBEsol, and corrected for its size", "program": "VASP 6.6.1, with our DFT code for the band gap and the permittivities, and pydefect 0.10.1 for the correction"}, "notes": ["Charges from +1 to −1 were calculated, in a supercell of 96 atoms whose images lie 11.0 Å apart. There, at one mean-value k-point, away from Γ, VASP relaxed twelve defect structures with PBEsol, and then, with r²SCAN, the best at each charge that the defect held. A relaxation stops, often at its first step in the second functional, once it is predicted to gain under 4 meV more in the first or 8 meV in the second, and that gain is counted. One that runs out of steps may have up to 50 meV left. The size correction (after Kumagai and Oba) uses a static permittivity of 10.9 to 12.0 by axis.", "Each charge's spin was chosen at a k-point that splits degenerate levels, and in PBEsol unless another came close there, so a higher one may be the true one. Only its likeliest places were calculated, so a lower one may have been missed. Only the nearest neighbours are listed, so longer bonds may be left out.", "The remaining notes are on the crystal's structure and ground state.", "The gap in r²SCAN is typically 20 to 30% too narrow, by our tests."], "caution": "Some of these results are doubtful; see the notes after them.", "structure": {"cell": {"a": 10.963, "c": 7.811}, "sites": [["Ba", "4b", "1/3", "2/3", 0], ["Ba", "6c", 0.2632, 0, 0.2396], ["Re", "6c", 0.3916, 0, 0.7946], ["O", "6c", 0.2965, 0, 0.6165], ["O", "12d", 0.1304, 0.5527, 0.2551], ["O", "12d", 0.1316, 0.3897, 0.9353], ["Cl", "2a", 0, 0, 0.4565]], "relaxed_in": "r²SCAN", "starting_structure": "a calculated one from the Materials Project"}, "values": {"host_band_gap_eV": 4.1, "stable_charges": [1, 0, -1], "transition_levels": [{"charges": "+1/0", "above_valence_band_eV": 1.59, "below_conduction_band_eV": 2.51}, {"charges": "0/-1", "above_valence_band_eV": 1.81, "below_conduction_band_eV": 2.29}]}, "ground_state": {"method": "r²SCAN", "program": "our DFT code", "energy_above_hull_meV_per_atom": 0, "magnetic_order": "none"}, "notes_on_the_results": {"notes": ["VASP then ran HSE06 on three of the defect's structures and on the perfect cell, with the atoms held. Those are the states that were stable in r²SCAN or might become so, and the hybrid hasn't tested any other charge. The valence-band top is the perfect cell's highest level, moved by r²SCAN's step from its k-point to the true top, and the gap of 4.1 eV is HSE06's by our DFT code. These values leave out spin–orbit coupling, which narrows the ground state's gap by 0.03 eV.", "As the Fermi level rises through the gap, the defect's charge goes from +1 to 0, then −1. (+1/0) lies 1.59 eV above the valence-band top and 2.51 eV below the conduction-band bottom. (0/−1) lies 1.81 eV above the valence-band top and 2.29 eV below the conduction-band bottom.", "Counting from the valence-band top, the study from r²SCAN's energies, in the same gap, has (+1/0) at 1.45 eV; (0/−1) at 1.94 eV.", "At a charge of −1, it has 3 Ba at 2.95 to 3.09 Å, 2 Cl at 2.98 to 3.14 Å and 3 O at 3.30 to 3.35 Å, and one Cl atom has moved 1.4 Å away from it. At a charge of 0, with one unpaired electron and 83% of the atoms' spin on two Cl, it has 2 Cl at 2.59 to 2.99 Å and 3 Ba at 3.09 to 3.13 Å, and one Cl atom has moved 1.2 Å away from it. At a charge of +1, it has 1 O at 1.76 Å and 1 Cl at 2.45 Å.", "At a charge of +1, HSE06 leaves a force of 1.0 eV/Å, net of any in the perfect cell, on an atom, so that state might gain up to some tenths of an eV by relaxing.", "The charge 0 is stable by only 0.11 eV, which is within this method's error, so it may not be stable at all. HSE06 often makes so wide a gap too narrow, by a few tenths of an eV or, in the widest, by over 2 eV, so levels may lie further from one edge or both than is given, and one just inside the true gap may be missed."], "on_the_method": {"known_error": "This sort of defect wasn't checked systematically, but donors' levels deeper than 0.1 eV were 0.3 eV from measured ones on average, and anion vacancies' 0.5 eV."}}, "run_times": {"this_property": ["Our DFT code, r²SCAN single point (48 atoms, 3×3×3 k-mesh): 29 s on 4 vCPUs (AMD EPYC 9R45).", "Our DFT code, HSE06 single point with band energies (48 atoms, 12 k-points, bands at 1 k-point): 3.5 min on 32 vCPUs (Intel Xeon).", "Our DFT code, r²SCAN single point with band energies (48 atoms, 36 k-points, bands at 4 k-points): 27 s on 16 vCPUs (Intel Xeon).", "Our DFT code, r²SCAN DFPT Γ-point phonons, permittivity and Born charges with their ground state (48 atoms, 3×3×3 k-mesh, further k-points of its own for the field's response): 11 s on one H100 GPU.", "pydefect, finite-size charge corrections, 14 runs: 2 to 3 s each on 4 vCPUs, summing to 38 s.", "Its runs, timed or not, include those on the perfect crystal, and the semilocal search for the defect's structures."]}}